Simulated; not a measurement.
{"formula": "C6H7NO3", "space_group": "P2_1/m", "property": "orbital make-up of the electronic states", "method": {"name": "r²SCAN+rVV10, with Löwdin's projections of the states", "program": "our DFT code", "known_error": "In our tests on 61 crystals, our DFT code and VASP agreed within 0.05 eV on a centre and 1 point on a share nine times in ten, but another choice of orbitals often changes a share by 10 to 60% of itself, and typically moves a centre by 0.1 eV, or by 0.3 for an early metal's d and 0.7 for a metal's p."}, "notes": ["Our DFT code projects the states on free atoms' orbitals, made orthogonal by Löwdin's method, and our own script averages over energy, so counts and shares are approximate.", "A shell's centre is the mean energy of the middle 80% of its filled states, over all its element's atoms, and its marks are the means around their 10% and 90% points. Its count includes its share of the bonds, so a formally empty shell has one too.", "What a shell has below the lowest energy that is counted, as in the 2s bands of N, O and F, is left out, so its count can be short.", "Energies are from the valence-band top, and states are counted down to −12 eV. A shell may have gaps between its marks, so its centre is a mean and needn't be a level. Weight in a distant band can pull a mark far out, and the centre too.", "The shares of the highest filled and the lowest empty state are means over any states that are degenerate with them. Those within 0.3 eV can differ, since a flatter band nearby can outweigh that state.", "The rest of the states lies in shells that aren't named, such as most elements' outer s, or in no orbital, as between the atoms.", "The remaining notes are on the crystal's structure and ground state.", "In a crystal of molecules, the gap in r²SCAN+rVV10 was typically 35 to 45% narrower than by G₀W₀ in our tests."], "structure": {"cell": {"a": 5.76, "b": 6.021, "c": 8.725, "beta": 92.22}, "sites": [["C", "2e", 0.0572, 0.25, 0.254], ["C", "2e", 0.1182, 0.25, 0.0924], ["C", "2e", 0.2747, 0.25, 0.8682], ["C", "2e", 0.3294, 0.25, 0.0281], ["C", "2e", 0.435, 0.25, 0.7392], ["C", "2e", 0.763, 0.25, 0.4314], ["H", "2e", 0.3362, 0.25, 0.6303], ["H", "2e", 0.4989, 0.25, 0.0852], ["H", "2e", 0.5749, 0.25, 0.4248], ["H", "4f", 0.17, 0.6019, 0.5105], ["H", "4f", 0.452, 0.6042, 0.2551], ["O", "2e", 0.2042, 0.25, 0.3578], ["O", "2e", 0.8299, 0.25, 0.273], ["O", "2e", 0.947, 0.25, 0.9832], ["N", "2e", 0.0483, 0.25, 0.8402]], "relaxed_in": "r²SCAN+rVV10", "starting_structure": "a measured one from the Crystallography Open Database"}, "values": {"filled_shells": {"C 2p": {"electrons_per_atom": 2.6, "centre_eV": -4.47, "lower_mark_eV": -8.5, "upper_mark_eV": -1.0}, "H 1s": {"electrons_per_atom": 0.7, "centre_eV": -4.55, "lower_mark_eV": -8.6, "upper_mark_eV": -2.0}, "O 2p": {"electrons_per_atom": 4.2, "centre_eV": -3.86, "lower_mark_eV": -7.8, "upper_mark_eV": -0.8}, "N 2p": {"electrons_per_atom": 3.3, "centre_eV": -2.77, "lower_mark_eV": -8.5, "upper_mark_eV": -0.5}}, "shares_within_0.3_eV_of_the_valence_band_top_percent": {"C 2p": 58, "N 2p": 31, "O 2p": 10, "the rest": 1}, "shares_within_0.3_eV_of_the_conduction_band_bottom_percent": {"C 2p": 51, "O 2p": 32, "N 2p": 13, "H 1s": 1, "the rest": 3}, "shares_of_the_highest_filled_state_percent": {"C 2p": 61, "N 2p": 28, "O 2p": 10, "the rest": 1}, "shares_of_the_lowest_empty_state_percent": {"C 2p": 51, "O 2p": 34, "N 2p": 11, "H 1s": 1, "the rest": 3}}, "ground_state": {"method": "r²SCAN+rVV10", "program": "our DFT code", "energy_above_hull_meV_per_atom": 318, "magnetic_order": "none"}, "notes_on_the_results": {"notes": ["The remaining notes are on the crystal's structure and ground state.", "Its volume ends 7% smaller than in the measured structure from which it began. The calculation leaves out thermal and zero-point expansion."]}, "run_times": {"this_property": ["Our DFT code, r²SCAN+rVV10 single point with density of states (34 atoms, 60 k-points, 630-point k-mesh for the density of states): 35 s on 16 vCPUs (AMD EPYC)."]}}